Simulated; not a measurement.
{"formula": "RbLiSnCl4", "space_group": "P2_1/m", "property": "Mössbauer parameters", "of": {"nucleus": "119Sn"}, "method": {"name": "r²SCAN+rVV10", "program": "dft", "known_error": "In our tests its isomer shifts missed 27 measured ones by 0.12 mm/s on average, and its splittings were typically a quarter off, and too large for tin(II)."}, "notes": ["The parameters are for atoms at rest. Velocities are for the γ ray of 23.87 keV. The splitting has the sign of eQVzz, for the excited level's tabulated quadrupole moment Q of −132 mb (Stone, IAEA, INDC(NDS)-0833, 2021).", "The isomer shift is against CaSnO₃ or SnO₂, from the density at the nucleus by a straight line that is fitted to the measured shifts of 27 sites. How well it ranks similar crystals hasn't been tested.", "Spin–orbit coupling is left out, which can move the gradients at and beside Sn. In our tests it moved some heavy elements' by next to nothing, and Bi's in Bi₂Se₃ by over half.", "The remaining notes are on the crystal's structure and ground state.", "The gap of a halide in r²SCAN+rVV10 is typically 25 to 35% too narrow, by our tests."], "values": {"sites": {"Sn": {"isomer_shift_mm_per_s": 4.09, "quadrupole_splitting_mm_per_s": 0.81, "Vzz_1e21_V_per_m2": -9.13, "asymmetry": 0.68, "Vzz_axis": "at 57° to its shortest bond (to Cl)"}}}, "structure": {"cell": {"a": 6.634, "b": 6.897, "c": 9.025, "beta": 110.93}, "sites": [["Rb", "2e", 0.236, 0.25, 0.4511], ["Li", "2e", 0.7348, 0.25, 0.8143], ["Sn", "2e", 0.2841, 0.25, 0.9839], ["Cl", "2e", 0.8995, 0.25, 0.6365], ["Cl", "2e", 0.9526, 0.25, 0.081], ["Cl", "4f", 0.4967, 0.0097, 0.2175]], "relaxed_in": "r²SCAN+rVV10", "starting_structure": "a calculated one from the Alexandria database"}, "ground_state": {"method": "r²SCAN+rVV10", "program": "dft", "energy_above_hull_meV_per_atom": 56, "magnetic_order": "none"}, "notes_on_the_results": {"notes": ["By Löwdin's projections, Sn's valence shell holds 1.91 s and 1.33 p electrons, of which the p orbital along the axis of Vzz holds 0.52 electrons, and the two across it 0.41 each on average. These counts move charge from anions to cations, so they compare only between sites with like neighbours, and to about 0.03 electron. In our tests an imbalance of under 0.2 electron followed the gradient poorly. In a few test crystals an s electron was worth about +3.6 mm/s of shift, and a p electron −0.4."]}, "run_times": {"this_property": ["r²SCAN+rVV10 single point with electric field gradients (14 atoms, 96 k-points): 11 s on 16 vCPUs (Intel Xeon).", "r²SCAN+rVV10 single point (14 atoms, 96 k-points): 16 s on 16 vCPUs (Intel Xeon).", "Together these used 7.2 vCPU-minutes."]}}